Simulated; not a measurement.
{"formula": "ThPtSn", "space_group": "F-43m", "property": "surface energy and band edges", "of": {"face": "(1 0 0)", "terminations": ["Pt, with ThSn at 1.70 Å beneath it as cut", "ThSn, with Pt at 1.70 Å beneath it as cut"]}, "method": {"name": "r²SCAN on a slab, with HSE06 for the band edges that are marked so", "program": "dft", "known_error": "In our tests on ten faces, ionisation energies were on average 0.4 eV off in HSE06 and 0.8 in r²SCAN, and up to 1.1 and 1.7 too low (MgO), and seven faces' affinities 0.3 and 0.4 eV off on average, and up to 0.9 and 1.2; the surface energy is untested."}, "notes": ["The band edges given are the crystal's own.", "The surface stress is rough: in our test on one face of a metal, it went from 0.8 to 1.9 N/m with the mesh and the thickness.", "The cut breaks 8.7 Pt–Sn (2.94 Å), 8.7 Th–Pt (2.94 Å) and 8.7 Th–Sn (3.40 Å) bonds per nm², for the two new faces together.", "The slab's two sides differ, so its energy and stress are their means, and any pair of numbers is in the order of the terminations.", "The slab is bare and stoichiometric. A learned potential (PET-OMat) chose its cut and starting positions, from which r²SCAN relaxed it, with its middle held. A reconstruction may have been missed.", "The remaining notes are on the crystal's structure and ground state.", "In an intermetallic compound, boride, carbide or silicide of a transition metal, the gap in r²SCAN can be too wide as well as too narrow.", "With spin–orbit coupling a gap in r²SCAN is usually too narrow, so it needn't be nearer the real one than the gap without."], "caution": "Some of these results are doubtful; see the notes after them.", "structure": {"cell": {"a": 6.797}, "sites": [["Th", "4a", 0, 0, 0], ["Pt", "4c", 0.25, 0.25, 0.25], ["Sn", "4b", 0.5, 0.5, 0.5]], "relaxed_in": "r²SCAN", "starting_structure": "a calculated one from the Materials Project", "slab": {"atoms": 21, "thickness_A": 23.8, "surface_cell": {"a": 4.81, "b": 4.81, "gamma": 90.0}}}, "values": {"mean_surface_energy_J_per_m2": 1.36, "ionisation_energy_eV": [4.61, 3.85], "electron_affinity_eV": [3.75, 2.99], "ionisation_energy_hse06_eV": [4.66, 4.01], "electron_affinity_hse06_eV": [3.59, 2.95], "work_function_eV": [3.94, 3.17], "mean_tensile_surface_stress_averaged_over_directions_N_per_m": 0.4, "outer_atoms_move_out_from_slab_middle_A": [{"Pt": -0.47}, {"Th": -0.06, "Sn": 0.03}]}, "ground_state": {"method": "r²SCAN", "program": "dft", "energy_above_hull_meV_per_atom": 0, "magnetic_order": "none"}, "notes_on_the_results": {"notes": ["The slab has no gap, because its faces have states of their own or charge passes between them. Moments or a larger reconstruction could open a gap and lower the energy.", "HSE06 was run on a mesh that is coarse for a slab with no gap, so its band edges are less sure.", "The values leave out spin–orbit coupling, which takes the crystal's gap from 0.87 to 0.74 eV, and can move both band edges.", "Another cut of this face gives 1.27 J/m²."]}, "run_times": {"this_property": ["The learned potential PET-OMat, first guess at the structure, which DFT may not use (3 atoms): 12 s on 4 vCPUs (AMD EPYC).", "The learned potential PET-OMat, screening and relaxations of candidate slabs, 3 runs (at most 128 atoms): from 31 s (1 face) to 1.8 min (8 faces) on 16 vCPUs (AMD EPYC), summing to 2.9 min.", "r²SCAN single point, 14 runs: from 12 s (6 atoms, 250 k-points) to 88 s (3 atoms, 2,592 k-points) on 4 vCPUs (AMD EPYC), summing to 9.1 min.", "r²SCAN single point, 8 runs (cell with vacuum): from 25 s (18 atoms, 144 k-points) to 68 s (27 atoms, 96 k-points) on 16 vCPUs (AMD EPYC), summing to 5.3 min.", "r²SCAN relaxation in a fixed cell, 9 runs (cell with vacuum): from 15 s (18 atoms, 25 k-points, 5 steps) to 77 s (42 atoms, 16 k-points, 4 steps) on 16 vCPUs (AMD EPYC), summing to 6.0 min.", "r²SCAN relaxation in a fixed cell (12 atoms, 25 k-points, cell with vacuum, 6 steps): 38 s on 4 vCPUs (AMD EPYC).", "HSE06 single point with band energies (3 atoms, 6×6×6 k-mesh, bands at 3 k-points): 15 s on 16 vCPUs (AMD EPYC).", "r²SCAN single point with band energies (3 atoms, 6×6×6 k-mesh, bands at 1 k-point): 7 s on 4 vCPUs (AMD EPYC).", "r²SCAN single point with band energies, 3 runs (cell with vacuum): from 17 s (18 atoms, 36 k-points, bands at 12 k-points) to 81 s (27 atoms, 96 k-points, bands at 22 k-points) on 16 vCPUs (AMD EPYC), summing to 2.7 min.", "HSE06 single point, 4 runs (cell with vacuum): from 31 s (12 atoms, 16 k-points) to 79 s (30 atoms, 9 k-points) on 16 vCPUs (AMD EPYC), summing to 3.8 min.", "Together these used 6.3 vCPU-hours.", "These runs were for 4 cuts of its faces together."]}}